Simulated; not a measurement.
{"material": "amorphous Tm₀.₈Nb₀.₂O₁.₇ on InP", "family": "amorphous insulators on silicon, germanium and other cubic channels", "design": {"channel": "InP", "host": "Tm", "guest": "Nb", "share": 0.2, "nitrogen": 0}, "what": "one periodic stack of amorphous Tm₀.₈Nb₀.₂O₁.₇ and InP(001), with two interfaces", "formula": "In48Nb10Tm40O97P40", "method": "A stack is periodic, with two abrupt interfaces on InP(001), and has no native oxide, interlayer, hydrogen or fixed charge. Both of the channel's faces end in In. The insulator has just enough extra anions to take the electrons of the faces' cut bonds. The insulator was melted and quenched between the faces by the learned potential PET-MAD, with every mass set to 25 u, under restraints that keep the channel whole, its back bonds free of anions, the anions apart and the film unpolarised. Then r²SCAN relaxed it for up to about eight steps at one k-point, with the channel's inner planes held, and lined up the two sides by the potentials at their atoms. The insulator's edges are medians over 6 cells of the glass alone, which PET-MAD quenched and r²SCAN relaxed. They are from PBE0 with 1/ε∞ of exact exchange, in one snapshot of PET-MAD's zero-point and 300 K vibrations. The channel's edges are HSE06's at r²SCAN's lattice, with the valence edge raised as spin–orbit coupling raises r²SCAN's. The code is our DFT code, but for the channel's lattice and spin–orbit shift and the glass's ε∞, which are VASP's.", "check_against_measurements": {"summary": "This method failed its check, against internal photoemission from one group on 12 channels and photoemission from seven groups on silicon. Between channels, a change in the insulator's conduction edge over the channel's valence edge was 0.68 eV off (root mean square), where 0.5 was allowed and predicting no change gives 0.70. A change of insulator was 0.69 eV off for electrons, against 0.64, and 0.87 for holes, against 0.92. Without silica, both were about twice as far off as predicting no change. Against internal photoemission, the conduction edges of insulators other than silica lay 0.5 eV too low on silicon, on average, and 0.5 eV too high on germanium. Barriers for holes were 0.7 eV too high on average, and Al₂O₃'s and HfO₂'s on silicon 0.9 to 2.3 eV too high. Nine of the alloy channels weren't compared, SiGe among them. The channel's gap, which the barrier for electrons subtracts, is unchecked, as are the density, the permittivity and the bonds.", "properties": {}}, "known_limit": "Where our DFT code holds a lanthanide's 4f shell in the core, it uses pslibrary's PAW files with an added f projector. That projector was set by agreement with VASP, so a repeat in VASP isn't wholly independent.", "caveats": ["The potential feels no long-range field, and it sets where the ions near the interface end up, and so the interface's dipole. Melting eight pairs again in r²SCAN moved their mean barriers by up to 0.7 eV, and the standard errors leave that out.", "A stack has a gap if r²SCAN gives it over 0.3 eV at its one k-point. The others are averaged in, and the mean is unsound if they are the majority.", "The learned potential treated Tm as Lu. DFT has Tm with its 4f shell in the core, so the edges leave out any 4f levels.", "By our own rule, a cell is partly crystallised if its cations' strongest Bragg peak is over half a perfect crystal's. Glassy ones have 0.15 to 0.4 of it, and some lie between.", "The hybrid's gaps of these glasses can miss those of real films by about 2 eV either way. Silica's is 9.9 eV against a measured 8.9 (Afanas'ev and Stesmans, 2000)."], "this_stack": {"electron_barrier_ev": 2.201, "hole_barrier_ev": 1.784, "r2scan_gap_at_one_k_point_ev": 1.865}, "mean_of_all_stacks": {"electron_barrier_ev": 2.134, "hole_barrier_ev": 1.851, "percent_with_a_gap": 100.0}, "partly_crystallised": false, "strongest_bragg_peak_of_the_cations": 0.192, "mean_atom_of_the_channel_faces": {"bonds_to_insulator_anions": 2.25, "bonds_to_insulator_cations": 0.125, "bonds_along_the_face": 0.0, "share_with_under_four_bonds": 0.0}, "largest_force_left_ev_angstrom": 0.061, "quench_ps": 14.4, "structure_from_learned_potential": {"lattice_angstrom": [[11.81, 0.0, 0.0], [0.0, 11.81, 0.0], [0.0, 0.0, 31.392]], "sites_fractional": [["In", 0.9834, 0.9988, 0.4742], ["In", 0.2511, 0.2601, 0.4559], ["In", 0.9509, 0.4846, 0.4893], ["In", 0.2523, 0.7559, 0.4622], ["In", 0.4738, 0.9887, 0.4658], ["In", 0.7696, 0.2487, 0.4678], ["In", 0.4982, 0.478, 0.466], ["In", 0.7784, 0.7776, 0.48], ["P", 0.1031, 0.3887, 0.4271], ["P", 0.3695, 0.1207, 0.4167], ["P", 0.1119, 0.8786, 0.4246], ["P", 0.3791, 0.6193, 0.4234], ["P", 0.6322, 0.3655, 0.4213], ["P", 0.8813, 0.1233, 0.4202], ["P", 0.6277, 0.8746, 0.4287], ["P", 0.8702, 0.6254, 0.4297], ["In", 0.003, 0.2546, 0.3754], ["In", 0.2406, 0.9934, 0.3743], ["In", 0.9928, 0.7435, 0.3777], ["In", 0.2437, 0.4971, 0.3772], ["In", 0.5011, 0.2495, 0.3742], ["In", 0.7465, 0.9979, 0.3768], ["In", 0.5046, 0.7514, 0.3775], ["In", 0.7521, 0.5043, 0.3773], ["P", 0.125, 0.125, 0.3292], ["P", 0.375, 0.375, 0.3292], ["P", 0.125, 0.625, 0.3292], ["P", 0.375, 0.875, 0.3292], ["P", 0.625, 0.125, 0.3292], ["P", 0.875, 0.375, 0.3292], ["P", 0.625, 0.625, 0.3292], ["P", 0.875, 0.875, 0.3292], ["In", 0.0, 0.0, 0.2822], ["In", 0.25, 0.25, 0.2822], ["In", 0.0, 0.5, 0.2822], ["In", 0.25, 0.75, 0.2822], ["In", 0.5, 0.0, 0.2822], ["In", 0.75, 0.25, 0.2822], ["In", 0.5, 0.5, 0.2822], ["In", 0.75, 0.75, 0.2822], ["P", 0.125, 0.375, 0.2351], ["P", 0.375, 0.125, 0.2351], ["P", 0.125, 0.875, 0.2351], ["P", 0.375, 0.625, 0.2351], ["P", 0.625, 0.375, 0.2351], ["P", 0.875, 0.125, 0.2351], ["P", 0.625, 0.875, 0.2351], ["P", 0.875, 0.625, 0.2351], ["In", 0.0, 0.25, 0.1881], ["In", 0.25, 0.0, 0.1881], ["In", 0.0, 0.75, 0.1881], ["In", 0.25, 0.5, 0.1881], ["In", 0.5, 0.25, 0.1881], ["In", 0.75, 0.0, 0.1881], ["In", 0.5, 0.75, 0.1881], ["In", 0.75, 0.5, 0.1881], ["P", 0.125, 0.125, 0.1411], ["P", 0.375, 0.375, 0.1411], ["P", 0.125, 0.625, 0.1411], ["P", 0.375, 0.875, 0.1411], ["P", 0.625, 0.125, 0.1411], ["P", 0.875, 0.375, 0.1411], ["P", 0.625, 0.625, 0.1411], ["P", 0.875, 0.875, 0.1411], ["In", 0.0061, 0.997, 0.0931], ["In", 0.2552, 0.246, 0.0924], ["In", 0.0007, 0.5051, 0.0941], ["In", 0.2489, 0.752, 0.0923], ["In", 0.4988, 0.0013, 0.0908], ["In", 0.7515, 0.2455, 0.0955], ["In", 0.4972, 0.502, 0.0947], ["In", 0.7532, 0.7477, 0.0926], ["P", 0.1386, 0.3897, 0.0484], ["P", 0.3815, 0.1313, 0.0404], ["P", 0.133, 0.882, 0.0396], ["P", 0.3835, 0.6335, 0.0454], ["P", 0.6203, 0.3663, 0.0509], ["P", 0.8795, 0.1251, 0.0461], ["P", 0.6373, 0.8825, 0.0431], ["P", 0.8772, 0.6211, 0.0444], ["In", 0.0027, 0.2685, 0.0081], ["In", 0.2851, 0.9881, 0.9897], ["In", 0.9767, 0.7793, 0.9988], ["In", 0.2675, 0.506, 0.9961], ["In", 0.4998, 0.2835, 0.9893], ["In", 0.7717, 0.0032, 0.9914], ["In", 0.5529, 0.7211, 0.0009], ["In", 0.7583, 0.4609, 0.0015], ["O", 0.5087, 0.401, 0.7108], ["O", 0.2994, 0.2105, 0.7738], ["O", 0.9394, 0.2602, 0.8814], ["O", 0.3319, 0.2254, 0.8551], ["O", 0.1869, 0.5097, 0.9362], ["Tm", 0.8046, 0.568, 0.7501], ["O", 0.4508, 0.6923, 0.5621], ["O", 0.4787, 0.6558, 0.6933], ["O", 0.1411, 0.0758, 0.8558], ["O", 0.9812, 0.5477, 0.736], ["O", 0.9539, 0.9806, 0.6117], ["Tm", 0.1412, 0.1307, 0.5664], ["O", 0.7474, 0.1715, 0.7747], ["Tm", 0.5206, 0.9306, 0.8164], ["O", 0.7063, 0.6776, 0.7085], ["O", 0.9535, 0.8504, 0.7726], ["Tm", 0.6523, 0.3454, 0.7549], ["O", 0.1986, 0.717, 0.5236], ["O", 0.5591, 0.8618, 0.6579], ["Tm", 0.7821, 0.4793, 0.8452], ["O", 0.8394, 0.3848, 0.7869], ["O", 0.2728, 0.2959, 0.6001], ["O", 0.2351, 0.2257, 0.5213], ["Tm", 0.7759, 0.2455, 0.924], ["Nb", 0.4376, 0.1925, 0.8134], ["O", 0.0967, 0.2239, 0.7021], ["Tm", 0.955, 0.3767, 0.5988], ["O", 0.7843, 0.7697, 0.6167], ["O", 0.3208, 0.2695, 0.6859], ["O", 0.8813, 0.0768, 0.935], ["O", 0.9349, 0.9923, 0.7114], ["O", 0.6476, 0.3606, 0.9504], ["O", 0.6161, 0.1783, 0.6], ["Tm", 0.8134, 0.9847, 0.7679], ["O", 0.4825, 0.0907, 0.5199], ["Nb", 0.578, 0.7739, 0.7069], ["Tm", 0.4646, 0.2795, 0.6415], ["Tm", 0.3207, 0.3531, 0.9061], ["O", 0.604, 0.1928, 0.6887], ["O", 0.9868, 0.7974, 0.6752], ["O", 0.2621, 0.7846, 0.904], ["Nb", 0.4921, 0.5456, 0.5755], ["Tm", 0.1762, 0.3523, 0.6563], ["O", 0.8236, 0.256, 0.5969], ["O", 0.725, 0.7151, 0.5392], ["O", 0.6442, 0.511, 0.7921], ["O", 0.3616, 0.8739, 0.4913], ["O", 0.0605, 0.2289, 0.6142], ["Tm", 0.3329, 0.9546, 0.6372], ["Nb", 0.8449, 0.2182, 0.8202], ["O", 0.8425, 0.0647, 0.8413], ["Tm", 0.4398, 0.7989, 0.9014], ["O", 0.3798, 0.0204, 0.6949], ["O", 0.0044, 0.6927, 0.9427], ["Tm", 0.83, 0.0555, 0.5615], ["Tm", 0.0484, 0.6068, 0.6748], ["O", 0.8591, 0.2446, 0.6882], ["O", 0.7079, 0.9261, 0.7157], ["O", 0.4794, 0.6729, 0.9448], ["Tm", 0.1588, 0.5655, 0.7723], ["O", 0.8306, 0.7918, 0.8767], ["O", 0.4939, 0.3295, 0.7941], ["O", 0.1363, 0.3854, 0.7722], ["O", 0.9854, 0.2146, 0.7916], ["O", 0.4062, 0.4259, 0.967], ["Tm", 0.6104, 0.7932, 0.5897], ["O", 0.4407, 0.4659, 0.8779], ["Tm", 0.0397, 0.1261, 0.9113], ["Tm", 0.9873, 0.117, 0.6638], ["O", 0.1764, 0.5427, 0.626], ["Tm", 0.5479, 0.0303, 0.7129], ["Tm", 0.3179, 0.8236, 0.5545], ["Nb", 0.0651, 0.8755, 0.7278], ["Tm", 0.5036, 0.0619, 0.9148], ["Nb", 0.2068, 0.9394, 0.8791], ["O", 0.6, 0.8956, 0.8858], ["O", 0.004, 0.4296, 0.662], ["O", 0.7193, 0.1734, 0.5238], ["Nb", 0.8512, 0.66, 0.5758], ["O", 0.7796, 0.0712, 0.6423], ["O", 0.9992, 0.0965, 0.5287], ["O", 0.415, 0.1101, 0.6132], ["O", 0.8257, 0.5131, 0.591], ["O", 0.6702, 0.0853, 0.9406], ["O", 0.1762, 0.0009, 0.9343], ["Nb", 0.735, 0.2227, 0.6521], ["O", 0.5756, 0.4947, 0.5271], ["O", 0.0812, 0.8504, 0.866], ["O", 0.3617, 0.9477, 0.8588], ["O", 0.2304, 0.5023, 0.7033], ["O", 0.4307, 0.4894, 0.6304], ["O", 0.7399, 0.4414, 0.7096], ["O", 0.4181, 0.9331, 0.9514], ["Nb", 0.5336, 0.0592, 0.5736], ["Tm", 0.6075, 0.5122, 0.6721], ["Tm", 0.6831, 0.7361, 0.8402], ["O", 0.4989, 0.7275, 0.8368], ["O", 0.0052, 0.6855, 0.6037], ["O", 0.6088, 0.6064, 0.6088], ["Tm", 0.1382, 0.6621, 0.8997], ["O", 0.8238, 0.6432, 0.8114], ["O", 0.0976, 0.6317, 0.8329], ["Tm", 0.3186, 0.6138, 0.6599], ["O", 0.8315, 0.8506, 0.9641], ["O", 0.1589, 0.358, 0.8717], ["O", 0.944, 0.6411, 0.5263], ["O", 0.3768, 0.3619, 0.4854], ["O", 0.482, 0.3381, 0.5687], ["Tm", 0.1304, 0.5893, 0.5629], ["O", 0.5367, 0.1074, 0.8496], ["O", 0.8821, 0.358, 0.9686], ["O", 0.209, 0.9644, 0.5807], ["O", 0.0504, 0.4377, 0.5443], ["O", 0.2671, 0.7754, 0.6267], ["O", 0.5105, 0.8531, 0.7502], ["O", 0.6454, 0.3641, 0.6317], ["O", 0.6867, 0.6068, 0.9721], ["O", 0.0956, 0.2526, 0.9523], ["O", 0.4842, 0.073, 0.7732], ["Tm", 0.964, 0.7513, 0.8284], ["Tm", 0.6848, 0.329, 0.5597], ["Tm", 0.7762, 0.9603, 0.8937], ["O", 0.7374, 0.3005, 0.8584], ["Tm", 0.1573, 0.2492, 0.8191], ["O", 0.1602, 0.9739, 0.755], ["Tm", 0.2402, 0.112, 0.7195], ["O", 0.4579, 0.9111, 0.585], ["O", 0.3172, 0.5019, 0.5528], ["O", 0.697, 0.8924, 0.8061], ["O", 0.9046, 0.5245, 0.8936], ["O", 0.6765, 0.5902, 0.8834], ["Nb", 0.3335, 0.3446, 0.5481], ["Tm", 0.4786, 0.5465, 0.8197], ["Tm", 0.0845, 0.8599, 0.6199], ["Tm", 0.3451, 0.383, 0.7413], ["Tm", 0.9813, 0.3502, 0.7353], ["Tm", 0.0294, 0.4012, 0.9147], ["O", 0.1465, 0.9794, 0.6698], ["O", 0.6672, 0.9617, 0.5706], ["O", 0.856, 0.9178, 0.5078], ["O", 0.424, 0.2107, 0.9361], ["Tm", 0.5548, 0.514, 0.9283], ["O", 0.8177, 0.3818, 0.5081], ["O", 0.3355, 0.5301, 0.7831], ["Tm", 0.8256, 0.6668, 0.9272], ["Tm", 0.8283, 0.8984, 0.663], ["O", 0.1399, 0.729, 0.7278]]}, "structure_after_r2scan": {"lattice_angstrom": [[11.81, 0.0, 0.0], [0.0, 11.81, 0.0], [0.0, 0.0, 31.392]], "sites_fractional": [["In", 0.9895, 0.003, 0.4764], ["In", 0.2537, 0.261, 0.4555], ["In", 0.9481, 0.4867, 0.4916], ["In", 0.2551, 0.7553, 0.4618], ["In", 0.4761, 0.9886, 0.4648], ["In", 0.7685, 0.2488, 0.47], ["In", 0.5021, 0.4807, 0.4668], ["In", 0.7832, 0.7805, 0.4818], ["P", 0.1047, 0.3908, 0.4278], ["P", 0.3706, 0.1207, 0.4163], ["P", 0.1131, 0.8797, 0.4253], ["P", 0.3817, 0.6192, 0.4229], ["P", 0.6342, 0.3656, 0.422], ["P", 0.8836, 0.125, 0.4219], ["P", 0.6316, 0.8744, 0.429], ["P", 0.8708, 0.6258, 0.4311], ["In", 0.0045, 0.2561, 0.3762], ["In", 0.2409, 0.9934, 0.3744], ["In", 0.9933, 0.7438, 0.3785], ["In", 0.2445, 0.4969, 0.3775], ["In", 0.5023, 0.2508, 0.3746], ["In", 0.749, 0.9997, 0.3777], ["In", 0.5065, 0.7529, 0.3778], ["In", 0.7533, 0.5052, 0.3779], ["P", 0.125, 0.125, 0.3292], ["P", 0.375, 0.375, 0.3292], ["P", 0.125, 0.625, 0.3292], ["P", 0.375, 0.875, 0.3292], ["P", 0.625, 0.125, 0.3292], ["P", 0.875, 0.375, 0.3292], ["P", 0.625, 0.625, 0.3292], ["P", 0.875, 0.875, 0.3292], ["In", 0.0, 0.0, 0.2822], ["In", 0.25, 0.25, 0.2822], ["In", 0.0, 0.5, 0.2822], ["In", 0.25, 0.75, 0.2822], ["In", 0.5, 0.0, 0.2822], ["In", 0.75, 0.25, 0.2822], ["In", 0.5, 0.5, 0.2822], ["In", 0.75, 0.75, 0.2822], ["P", 0.125, 0.375, 0.2351], ["P", 0.375, 0.125, 0.2351], ["P", 0.125, 0.875, 0.2351], ["P", 0.375, 0.625, 0.2351], ["P", 0.625, 0.375, 0.2351], ["P", 0.875, 0.125, 0.2351], ["P", 0.625, 0.875, 0.2351], ["P", 0.875, 0.625, 0.2351], ["In", 0.0, 0.25, 0.1881], ["In", 0.25, 0.0, 0.1881], ["In", 0.0, 0.75, 0.1881], ["In", 0.25, 0.5, 0.1881], ["In", 0.5, 0.25, 0.1881], ["In", 0.75, 0.0, 0.1881], ["In", 0.5, 0.75, 0.1881], ["In", 0.75, 0.5, 0.1881], ["P", 0.125, 0.125, 0.1411], ["P", 0.375, 0.375, 0.1411], ["P", 0.125, 0.625, 0.1411], ["P", 0.375, 0.875, 0.1411], ["P", 0.625, 0.125, 0.1411], ["P", 0.875, 0.375, 0.1411], ["P", 0.625, 0.625, 0.1411], ["P", 0.875, 0.875, 0.1411], ["In", 0.0046, 0.9974, 0.0928], ["In", 0.2557, 0.2445, 0.0927], ["In", 0.002, 0.5019, 0.0948], ["In", 0.2493, 0.7517, 0.0933], ["In", 0.499, 0.0003, 0.0907], ["In", 0.7532, 0.2429, 0.0952], ["In", 0.4982, 0.5003, 0.0952], ["In", 0.753, 0.7478, 0.0918], ["P", 0.136, 0.3844, 0.0486], ["P", 0.3802, 0.1296, 0.041], ["P", 0.1325, 0.8791, 0.0412], ["P", 0.3821, 0.6322, 0.0471], ["P", 0.617, 0.3615, 0.052], ["P", 0.8742, 0.1186, 0.0448], ["P", 0.6366, 0.8839, 0.0428], ["P", 0.876, 0.6137, 0.0458], ["In", 0.9976, 0.2629, 0.0085], ["In", 0.2778, 0.988, 0.9912], ["In", 0.9782, 0.7707, 0.0024], ["In", 0.2658, 0.5035, 0.9988], ["In", 0.4958, 0.2807, 0.9901], ["In", 0.7698, 0.9967, 0.9868], ["In", 0.5497, 0.7203, 0.0033], ["In", 0.7538, 0.457, 0.0029], ["O", 0.5034, 0.4172, 0.7147], ["O", 0.298, 0.2131, 0.7739], ["O", 0.9315, 0.2607, 0.8817], ["O", 0.3288, 0.2286, 0.8558], ["O", 0.1835, 0.5019, 0.9391], ["Tm", 0.8028, 0.5654, 0.7526], ["O", 0.4506, 0.6954, 0.5651], ["O", 0.4817, 0.6673, 0.6894], ["O", 0.1405, 0.0779, 0.8565], ["O", 0.9798, 0.5451, 0.7372], ["O", 0.9418, 0.9855, 0.6157], ["Tm", 0.1515, 0.1356, 0.5688], ["O", 0.7432, 0.1765, 0.7757], ["Tm", 0.5101, 0.9322, 0.8173], ["O", 0.7066, 0.6784, 0.7115], ["O", 0.9477, 0.8578, 0.7796], ["Tm", 0.6422, 0.3447, 0.7542], ["O", 0.2017, 0.7168, 0.5228], ["O", 0.584, 0.868, 0.6585], ["Tm", 0.7771, 0.4821, 0.8485], ["O", 0.8381, 0.3888, 0.7896], ["O", 0.2735, 0.3, 0.5985], ["O", 0.2372, 0.228, 0.5205], ["Tm", 0.7649, 0.2438, 0.9246], ["Nb", 0.4342, 0.1961, 0.814], ["O", 0.0997, 0.231, 0.7029], ["Tm", 0.951, 0.3753, 0.5993], ["O", 0.7883, 0.7702, 0.6188], ["O", 0.3211, 0.2778, 0.6852], ["O", 0.8658, 0.0653, 0.9322], ["O", 0.9349, 0.9945, 0.7141], ["O", 0.6406, 0.3592, 0.9519], ["O", 0.6089, 0.1804, 0.6032], ["Tm", 0.814, 0.9938, 0.7721], ["O", 0.4877, 0.091, 0.5182], ["Nb", 0.5833, 0.7797, 0.708], ["Tm", 0.4608, 0.282, 0.6388], ["Tm", 0.3127, 0.3549, 0.908], ["O", 0.6025, 0.2102, 0.6948], ["O", 0.996, 0.8065, 0.6778], ["O", 0.2534, 0.7851, 0.9047], ["Nb", 0.4946, 0.5474, 0.576], ["Tm", 0.1764, 0.357, 0.6542], ["O", 0.8212, 0.249, 0.5992], ["O", 0.7295, 0.7211, 0.5409], ["O", 0.6429, 0.5166, 0.7949], ["O", 0.3667, 0.8719, 0.4905], ["O", 0.0616, 0.2344, 0.615], ["Tm", 0.3304, 0.9648, 0.6357], ["Nb", 0.8431, 0.2293, 0.8203], ["O", 0.847, 0.0722, 0.8394], ["Tm", 0.4321, 0.7958, 0.9026], ["O", 0.3922, 0.0317, 0.6918], ["O", 0.0025, 0.692, 0.9445], ["Tm", 0.8319, 0.0581, 0.5619], ["Tm", 0.0539, 0.6053, 0.6768], ["O", 0.8619, 0.2482, 0.6885], ["O", 0.7095, 0.924, 0.7224], ["O", 0.4731, 0.6739, 0.9477], ["Tm", 0.1518, 0.5698, 0.7759], ["O", 0.8158, 0.7969, 0.8807], ["O", 0.4886, 0.3359, 0.7964], ["O", 0.1386, 0.3882, 0.7723], ["O", 0.9844, 0.2207, 0.7919], ["O", 0.4034, 0.4261, 0.9692], ["Tm", 0.6129, 0.7962, 0.5913], ["O", 0.4323, 0.4697, 0.8806], ["Tm", 0.0251, 0.118, 0.9092], ["Tm", 0.9931, 0.121, 0.6652], ["O", 0.179, 0.5427, 0.6249], ["Tm", 0.5574, 0.0387, 0.7141], ["Tm", 0.3195, 0.8261, 0.5537], ["Nb", 0.0538, 0.8721, 0.7336], ["Tm", 0.488, 0.0624, 0.9152], ["Nb", 0.2012, 0.9412, 0.8818], ["O", 0.5813, 0.8988, 0.8873], ["O", 0.0048, 0.4335, 0.6619], ["O", 0.7163, 0.1746, 0.526], ["Nb", 0.8539, 0.663, 0.578], ["O", 0.7574, 0.071, 0.6514], ["O", 0.0042, 0.0981, 0.5317], ["O", 0.405, 0.1164, 0.607], ["O", 0.8268, 0.5153, 0.592], ["O", 0.6565, 0.089, 0.9399], ["O", 0.1687, 0.0037, 0.9364], ["Nb", 0.732, 0.2265, 0.6554], ["O", 0.5797, 0.4993, 0.5272], ["O", 0.0702, 0.8608, 0.8695], ["O", 0.3562, 0.9491, 0.8603], ["O", 0.2239, 0.5169, 0.7035], ["O", 0.4324, 0.489, 0.6305], ["O", 0.7365, 0.4413, 0.711], ["O", 0.4071, 0.9316, 0.9526], ["Nb", 0.5348, 0.062, 0.5726], ["Tm", 0.6057, 0.5166, 0.6731], ["Tm", 0.6755, 0.7329, 0.8405], ["O", 0.492, 0.7267, 0.8377], ["O", 0.0077, 0.6912, 0.605], ["O", 0.6121, 0.6069, 0.6089], ["Tm", 0.1359, 0.655, 0.9028], ["O", 0.8211, 0.6451, 0.8139], ["O", 0.09, 0.6348, 0.8368], ["Tm", 0.3204, 0.6187, 0.6583], ["O", 0.8291, 0.8332, 0.9731], ["O", 0.152, 0.3607, 0.8726], ["O", 0.9471, 0.6438, 0.5279], ["O", 0.38, 0.363, 0.4843], ["O", 0.4836, 0.3436, 0.5678], ["Tm", 0.1283, 0.5925, 0.5626], ["O", 0.5326, 0.1099, 0.8503], ["O", 0.8749, 0.352, 0.9698], ["O", 0.2063, 0.9606, 0.5763], ["O", 0.0496, 0.4377, 0.5452], ["O", 0.2618, 0.7822, 0.6284], ["O", 0.511, 0.8546, 0.7518], ["O", 0.6435, 0.3668, 0.6327], ["O", 0.6789, 0.604, 0.9755], ["O", 0.0823, 0.2434, 0.9516], ["O", 0.4814, 0.0766, 0.7735], ["Tm", 0.9563, 0.7545, 0.8347], ["Tm", 0.6834, 0.3306, 0.5618], ["Tm", 0.7513, 0.9686, 0.8839], ["O", 0.7309, 0.3035, 0.8598], ["Tm", 0.1556, 0.2518, 0.8196], ["O", 0.1623, 0.973, 0.7488], ["Tm", 0.2456, 0.118, 0.7165], ["O", 0.4608, 0.9142, 0.5858], ["O", 0.3189, 0.5054, 0.5511], ["O", 0.6957, 0.9069, 0.8151], ["O", 0.8989, 0.5262, 0.8972], ["O", 0.6708, 0.5941, 0.8864], ["Nb", 0.335, 0.3491, 0.5464], ["Tm", 0.4735, 0.5433, 0.8211], ["Tm", 0.0828, 0.8688, 0.6196], ["Tm", 0.3369, 0.3895, 0.7423], ["Tm", 0.9826, 0.3525, 0.7353], ["Tm", 0.0214, 0.397, 0.9165], ["O", 0.1582, 0.0159, 0.6593], ["O", 0.6696, 0.9654, 0.5717], ["O", 0.86, 0.922, 0.5088], ["O", 0.4108, 0.2116, 0.9384], ["Tm", 0.5476, 0.5141, 0.9311], ["O", 0.8191, 0.3794, 0.5112], ["O", 0.3283, 0.5339, 0.7852], ["Tm", 0.8179, 0.6719, 0.9316], ["Tm", 0.8225, 0.9025, 0.6659], ["O", 0.1277, 0.7288, 0.7362]]}, "definitions": "The barrier for holes is the channel's valence edge less the insulator's, and that for electrons is the insulator's conduction edge less the channel's. By our own rule, the glass's valence edge passes over one filled level for every 20 anions, which in oxides usually puts it 0.2 to 0.7 eV under the highest, and with nitrogen can put it further. Its conduction edge passes over up to as many empty levels that are spread over fewer than ten atoms.", "run_times": ["r²SCAN and HSE06 on the channel's crystal in our DFT code (8 atoms): 28 s on 16 vCPUs (AMD EPYC).", "melt, quench and vibrations of the glass with PET-MAD, 6 runs (97 atoms): 1,325 to 2,399 s each on 4 vCPUs (AMD EPYC, Intel Xeon).", "r²SCAN relaxation of the glass in our DFT code, 6 runs (97 atoms): 447 to 767 s each on 16 vCPUs (AMD EPYC, Intel Xeon).", "levels of the glass in our DFT code, once with HSE06 and twice with dielectric-dependent PBE0, 6 runs (97 atoms): 225 to 471 s each on 16 vCPUs (AMD EPYC, Intel Xeon).", "melt and quench of the insulator on the channel with PET-MAD, 10 runs (235 atoms): 542 to 2,800 s each on 16 vCPUs (AMD EPYC, Intel Xeon).", "r²SCAN relaxation of the stack in our DFT code, 10 runs (235 atoms): 263 to 876 s each on 16 vCPUs (AMD EPYC, Intel Xeon)."]}